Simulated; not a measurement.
{"formula": "Ti3Pt2Zn2", "space_group": "Cmmm", "property": "relaxed structure and formation energy", "method": {"name": "r²SCAN", "program": "dft", "known_error": "On alloys and other crystals with few anions or none in our tests, it missed measured formation enthalpies by 0.05 eV per atom and volumes by 1.5% on average. Its competing phases and elements may have used any of our builds. Put on one zero, their energies agreed within 0.13 meV per atom in nine of ten, but about one magnetic run in fifty ended in another state."}, "notes": ["A learned potential took the relaxation's first steps, and DFT finished it. No distortion of lower symmetry was looked for, except any that an order of spins or orbitals brings, so the crystal may be unstable against one.", "The values with spin–orbit coupling rest on a further run, with no atom moved and the spins started along c. All the others leave it out.", "The hull is built from a list of measured and predicted phases of these elements, in the same method. Most of those were relaxed by a learned potential and then loosely by DFT, which in a few left the potential's cell as it was.", "In our tests the cohesive energies of 22 transition metals missed by 0.4 eV per atom on average, and a compound carries its elements' errors in proportion.", "The states at the Fermi level are averaged over about 0.1 eV.", "A label such as Ti1 counts that element's sites, in the structure's order.", "The formation energy is relative to ω-Ti (lower in r²SCAN than its usual form), fcc Pt and hcp Zn.", "Our list of phases has no other structure of this formula, so none was compared.", "r²SCAN can give a metal moments that are too large, or that the real one lacks, and can choose the wrong order."], "structure": {"cell": {"a": 4.047, "b": 18.523, "c": 2.819}, "sites": [["Ti", "2a", 0, 0, 0], ["Ti", "4i", 0, 0.1473, 0], ["Pt", "4j", 0, 0.4241, 0.5], ["Zn", "4j", 0, 0.2841, 0.5]], "relaxed_in": "r²SCAN", "before_relaxation": {"source": "a calculated one from the Alexandria database", "space_group": "Cmmm", "cell": {"a": 4.077, "b": 18.666, "c": 2.823}, "sites": [["Ti", "2a", 0, 0, 0], ["Ti", "4i", 0, 0.1462, 0], ["Pt", "4j", 0, 0.4246, 0.5], ["Zn", "4j", 0, 0.2842, 0.5]]}}, "values": {"formation_energy_eV_per_atom": -0.659, "energy_above_hull_meV_per_atom": 64, "cohesive_energy_eV_per_atom": 4.71, "band_gap_eV": 0.0, "states_at_fermi_level_per_eV_per_atom": 0.48, "unenhanced_sommerfeld_coefficient_mJ_per_K2_per_mol_of_atoms": 1.14, "density_g_per_cm3": 10.44, "volume_Å3_per_atom": 15.1, "magnetic_order": "antiferromagnetic", "kind_of_order_is_decided_in_this_method": true, "net_moment_μB_per_formula_unit": 0.0, "formation_energy_with_spin_orbit_eV_per_atom": -0.657, "band_gap_with_spin_orbit_eV": 0.0, "states_at_fermi_level_with_spin_orbit_per_eV_per_atom": 0.48, "dimensions_of_bonding": 3, "is_polar": false, "nearest_neighbours_Å": {"Zn–Zn": 2.39, "Pt–Zn": 2.59, "Ti–Ti": 2.73}, "neighbours": {"Ti1": "4 Ti (2 at 2.73 and 2 at 2.82 Å) and 8 Pt at 2.84 Å [cuboctahedron]", "Ti2": "3 Ti (1 at 2.73 and 2 at 2.82 Å), 6 Zn (4 at 2.77 and 2 at 2.90 Å) and 4 Pt at 2.80 Å", "Pt": "1 Zn at 2.59 Å, 8 Ti (4 at 2.80 and 4 at 2.84 Å) and 3 Pt (1 at 2.81 and 2 at 2.82 Å) [cuboctahedron]", "Zn": "4 Zn (2 at 2.39 and 2 at 2.82 Å), 1 Pt at 2.59 Å and 6 Ti (4 at 2.77 and 2 at 2.90 Å)"}, "lowest_mixture_of_other_formulas": [{"formula": "TiPtZn", "space_group": "Cmcm", "share_of_atoms": 0.686, "formation_energy_eV_per_atom": -0.786, "structure_is_by_analogy": true}, {"formula": "Ti3Pt", "space_group": "Pm-3n", "share_of_atoms": 0.229, "formation_energy_eV_per_atom": -0.694, "structure_is_from": "the Materials Project"}, {"formula": "TiZn2", "space_group": "P6_3/mmc", "share_of_atoms": 0.086, "formation_energy_eV_per_atom": -0.29, "structure_is_from": "the Materials Project"}], "energy_above_that_mixture_meV_per_atom": 64}, "run_times": {"relaxation_and_ground_state": ["The learned potential PET-MAD, first guess at the structure, which DFT may not use (7 atoms): 11 s on 4 vCPUs (AMD EPYC).", "r²SCAN single point, 7 runs (7 atoms): from 10 s (84 k-points, spin-polarised) to 29 s (480 k-points, spin-polarised, light settings) on 4 vCPUs (AMD EPYC), summing to 2.4 min.", "r²SCAN single point, 10 runs (spin-polarised): from 13 s (7 atoms, 832 k-points) to 21 s (14 atoms, 440 k-points) on 16 vCPUs (AMD EPYC), summing to 2.6 min.", "r²SCAN relaxation, 3 runs (spin-polarised): from 15 s (7 atoms, 378 k-points, 5 steps) to 31 s (14 atoms, 440 k-points, 4 steps) on 16 vCPUs (AMD EPYC), summing to 68 s.", "r²SCAN single point, 3 runs (14 atoms, spin-polarised, light settings): from 21 s (240 k-points) to 24 s (288 k-points) on 16 vCPUs (AMD EPYC), summing to 66 s.", "r²SCAN single point with band energies (14 atoms, 440 k-points, bands at 288 k-points, spin-polarised): 37 s on 16 vCPUs (AMD EPYC).", "r²SCAN single point with density of states (14 atoms, 108 k-points, 864-point k-mesh for the density of states, spin-polarised): 20 s on 16 vCPUs (AMD EPYC).", "r²SCAN+SOC single point with density of states (14 atoms, 108 k-points, 864-point k-mesh for the density of states): 92 s on 16 vCPUs (AMD EPYC).", "Together these used 2.1 vCPU-hours."]}}